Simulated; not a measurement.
{"formula": "CuMn2O6", "space_group": "P-31m", "property": "magnetic ordering temperature, exchange couplings and magnons", "method": {"name": "r²SCAN linear response, with a classical Monte Carlo", "program": "The DFT code and UppASD 6.0.2"}, "notes": ["The spins are turned slightly, with all the electrons free to relax, and the energy is mapped on E = −Σ J e·e over pairs of unit vectors, so a positive J favours parallel spins.", "The response leaves out the U with which the crystal was relaxed.", "The Curie–Weiss temperature is much rougher than an ordering temperature, and can have the wrong sign where couplings compete.", "A coupling's neighbours are the number of such pairs that an atom of its first site has, on average.", "The remaining notes are on the crystal's structure and ground state.", "r²SCAN+U can choose the wrong magnetic order, or give one to a crystal that really has none."], "caution": "Some of these results are doubtful; see the notes after them.", "structure": {"cell": {"a": 4.856, "c": 4.164}, "sites": [["Cu", "1a", 0, 0, 0], ["Mn", "2d", "1/3", "2/3", 0.5], ["O", "6k", 0.3539, 0, 0.2552]], "relaxed_in": "r²SCAN+U (U = 3 eV on Cu and 1.7 eV on Mn)", "starting_structure": "a calculated one, made by putting other elements into a structure from the Materials Project or the Crystallography Open Database and relaxing it with the learned potential PET-OMat"}, "values": {"curie_temperature_K": 529, "mean_field_temperature_K": 585, "curie_weiss_temperature_K": 585, "model_keeps_the_order": true, "magnon_bandwidth_meV": 262, "spin_wave_stiffness_meV_Å2": 994, "exchange_stiffness_pJ_per_m": 14, "mean_spins_with_what_they_induce_μB": {"Mn": 1.5}, "chief_couplings": [{"pair": "Mn–Mn", "distance_Å": 2.8, "neighbours": 1, "J_meV": 17.4}, {"pair": "Mn–Mn", "distance_Å": 2.8, "neighbours": 2, "J_meV": 0.9}, {"pair": "Mn–Mn", "distance_Å": 4.16, "neighbours": 2, "J_meV": 7.6}, {"pair": "Mn–Mn", "distance_Å": 4.86, "neighbours": 6, "J_meV": 6.5}, {"pair": "Mn–Mn", "distance_Å": 5.02, "neighbours": 6, "J_meV": {"from": 4.0, "to": 5.9}}, {"pair": "Mn–Mn", "distance_Å": 5.61, "neighbours": 1, "J_meV": 4.3}, {"pair": "Mn–Mn", "distance_Å": 5.61, "neighbours": 2, "J_meV": 2.8}, {"pair": "Mn–Mn", "distance_Å": 6.4, "neighbours": 12, "J_meV": {"from": 1.3, "to": 1.7}}, {"pair": "Mn–Mn", "distance_Å": 6.98, "neighbours": 4, "J_meV": 1.7}, {"pair": "Mn–Mn", "distance_Å": 6.98, "neighbours": 2, "J_meV": 0.8}]}, "ground_state": {"method": "r²SCAN+U", "program": "dft", "energy_above_hull_meV_per_atom": 151, "magnetic_order": "ferrimagnetic"}, "notes_on_the_results": {"notes": ["An oxide or a halide without a gap is often a false metal, whose couplings can be far from the real crystal's.", "In this calculation it is a metal. The moments on Cu (0.87 μB) and O (0.41 μB) count as induced, and not as spins. Induced moments are by Hirshfeld's partitioning.", "All of one atom's couplings add up to: Mn +151 meV. The model fades them out between 12 and 24 Å, and each sum is of the faded ones, though the chief couplings are given whole. Pairs that the crystal's symmetry relates have different couplings in this order, which no Heisenberg model on a rigid lattice would give. One cause may be that the order strains the cell, so that the pairs' lengths differ from those listed by up to 0.18 Å. The couplings are therefore averaged for all but the magnons, and then add up to: Mn +151 meV.", "In the model this order is stable against every small turn, so no spiral, canting or other order lies lower.", "The magnons are from linear spin-wave theory without anisotropy. Their stiffness is the geometric mean of three principal values that run from 860 to 1100 meV Å². The higher magnons would be broadened by the electrons' spin flips.", "The response is on a k-mesh of 1,008 points, with a smearing of 0.1 eV.", "A metal's distant couplings converge slowly. In our test on 142 metals of up to 16 atoms, by the force theorem, a k-mesh 1.5 times as fine, with the couplings faded out by 36 Å, changed the mean-field temperature by a median 1%. It changed those stiffnesses and magnon speeds that we would give as values by a median 3%, and one in ten by over 14%, and it reversed the order's stability against small turns in 9 of the metals.", "The remaining notes are on the crystal's structure and ground state.", "In its magnetic order, a distortion strains the crystal by up to 2.7% and shifts atoms by up to 0.07 Å, which is averaged out in the structure that is given.", "The crystal comes out as a metal with its U, which suits insulators: a U favours moments, and an order of charges or orbitals that would open a gap can be missed."]}, "run_times": {"this_property": ["r²SCAN single point (9 atoms, 192 k-points, spin-polarised, light settings): 27 s on 4 vCPUs (AMD EPYC).", "r²SCAN single point with exchange couplings (9 atoms, 1,008 k-points, spin-polarised): 14 min on 8 vCPUs (Intel Xeon).", "UppASD, classical Heisenberg Monte Carlo temperature scan with the model's ground state and spin waves (2 spins and 1,354 couplings per cell, supercells of some thousands of spins): 5.2 min on 2 vCPUs (AMD EPYC).", "Together these used 2.1 vCPU-hours."]}}